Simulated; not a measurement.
{"formula": "MgMn2Pd9", "space_group": "P4/mmm", "property": "magnetic ground state among collinear orders", "method": {"name": "r²SCAN", "program": "dft", "known_error": "On metals of V to Ni other than oxides and halides in our tests, it told rightly whether a magnet has a net moment or is an antiferromagnet in 82 of 96, made strong magnets' net moments 14% too large on average, and gave moments to 13 of 22 that have no magnetic order. Its competing phases and elements may have used any of our builds. Put on one zero, their energies agreed within 0.13 meV per atom in nine of ten, but about one magnetic run in fifty ended in another state."}, "notes": ["The moments are spins alone, and a site's is that within a sphere whose radius is about 0.4 of its atom's shortest bond.", "A label such as Pd2 counts that element's sites, in the structure's order.", "Plain r²SCAN's moments in the antiferromagnetic metals that we tested were about right where the measured ones are large, but 1 to 2 μB too high where those are about 2 μB or less. Plain r²SCAN also gives moments, small or large, to many metals that have no magnetic order."], "caution": "Some of these results are doubtful; see the notes after them.", "structure": {"cell": {"a": 3.908, "c": 11.756}, "sites": [["Mg", "1a", 0, 0, 0], ["Mn", "2g", 0, 0, 0.334], ["Pd", "1c", 0.5, 0.5, 0], ["Pd", "2e", 0, 0.5, 0.5], ["Pd", "2h", 0.5, 0.5, 0.3348], ["Pd", "4i", 0, 0.5, 0.1692]], "relaxed_in": "r²SCAN", "starting_structure": "a calculated one from the Alexandria database"}, "values": {"magnetic_order": "antiferromagnetic", "kind_of_order_is_decided_in_this_method": true, "net_moment_μB_per_formula_unit": 0.0, "site_moments_μB": {"Mn": [4.18, -4.18], "Pd2": [0.26, -0.26], "Pd3": [0.24, -0.24], "Pd4": [0.13, -0.13]}, "list_of_orders": [{"order": "the ground state's order (spins opposed in none of the Mn–Mn pairs at 3.91 Å and all at 7.85 Å)", "energy_meV_per_magnetic_atom": -14.0}, {"order": "parallel spins", "energy_meV_per_magnetic_atom": 0}, {"order": "spins opposed in 1/5 of the Mn–Mn pairs at 3.91 Å and all at 7.85 Å", "energy_meV_per_magnetic_atom": 7.2}, {"order": "spins opposed in 1/5 of the Mn–Mn pairs at 3.91 Å and none at 7.85 Å", "energy_meV_per_magnetic_atom": 17.1}, {"order": "spins opposed in all of the Mn–Mn pairs at 3.91 Å and all at 7.85 Å", "energy_meV_per_magnetic_atom": 72}]}, "ground_state": {"method": "r²SCAN", "program": "dft", "energy_above_hull_meV_per_atom": 4}, "notes_on_the_results": {"notes": ["By their coarse meshes of k-points, the list's energies can be several meV off.", "Spins are parallel out to 7.82 Å, and opposed in all of the Mn–Mn pairs at 7.85 Å and in none at 8.74 Å. The spins form (001) layers 3.9 to 7.9 Å apart, two up and two down.", "This is the lowest state found from 12 collinear starts. The list's distances and energies, per Mn, are from rougher runs with fewer k-points, on the structure relaxed from parallel spins. With the full k-points, and relaxed only where that promised a gain, this state lies 12.7 meV per Mn below parallel spins. Relaxing this order promised next to no gain, so its structure is the one to which the parallel start relaxed. The list leaves out further states, from +29 up."]}}